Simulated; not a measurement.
{"material": "amorphous Hf₀.₉Sc₀.₁O₁.₉₅ on GaN", "family": "amorphous insulators on GaN and silicon carbide", "design": {"channel": "GaN", "host": "Hf", "guest": "Sc", "share": 0.1, "nitrogen": 0}, "what": "one periodic stack of amorphous Hf₀.₉Sc₀.₁O₁.₉₅ and GaN(0001), with two interfaces", "formula": "Ga120Hf32Sc4H18N120O79", "method": "Quenched from the melt with the learned potential PET-MAD, and partly relaxed in r²SCAN with the channel's inner planes held. The barriers use this stack's line-up, HSE06 edges for the channel, and dielectric-dependent PBE0 edges for the vibrating glass. The channel is two mirrored halves, whose backs are capped with hydrogen and face each other across a gap.", "check_against_measurements": {"summary": "Barriers for holes were compared with 18 photoemission values from three groups, mostly of simple oxides on GaN. A change of insulator within one group's values was 0.63 eV off, against 1.03 eV for predicting no change, but among the metal oxides alone it was hardly better than predicting no change. Barriers for electrons failed the same check (1.6 eV off, no better than no change), and oxynitrides, the interface's own dipole and the other properties are unchecked.", "properties": {"barrier for holes": {"bar": "missed, with an error in a change of 0.63 eV, where 0.5 was allowed and predicting no change gives 1.03", "least_change_taken_as_resolved": "0.65 eV"}}, "failed": {"barrier for electrons": "an error in a change of 1.63 eV, against a bar of 0.50 and 1.60 for predicting no change"}}, "known_limit": "Against 12 measured cases on GaN and SiC, ten of this method's conduction edges were within about 0.8 eV, as often high as low. MgO's was about 3 eV too low, and that of an oxide of Al and Ti 1.5 eV too high. So a change in the barrier for electrons between insulators was no better than predicting none.", "caveats": ["By our own rule, a cell is partly crystallised if its cations' strongest Bragg peak is over half a perfect crystal's. Glassy ones have 0.15 to 0.4 of it, and some lie between.", "The hybrid's gaps of these glasses can miss those of real films by about 2 eV either way. Silica's is 9.9 eV against a measured 8.9 (Afanas'ev and Stesmans, 2000), and MgO's barriers on GaN are 2.3 eV for holes and 0.1 for electrons, against a measured 1.2 and 2.8 (Supardan and colleagues, 2019)."], "against_photoemission": "This very pair wasn't compared. In the check's HfO₂ on GaN, the barrier for holes is 0.31 eV above the median of 2 series of measurements (whose values span 1.3 eV). This design may miss by another amount.", "quench_ps": 13.8, "partly_crystallised": false, "strongest_bragg_peak_of_the_cations": 0.275, "barriers_ev": {"electrons": 1.839, "holes": 1.067}, "r2scan_gap_at_one_k_point_ev": 2.356, "largest_force_left_ev_angstrom": 0.092, "structure_from_learned_potential": {"lattice_angstrom": [[9.567, 5.524, 0.0], [-9.567, 5.524, 0.0], [0.0, 0.0, 44.413]], "sites_fractional": [["Ga", 0.0017, 0.5053, 0.632], ["Ga", 0.1732, 0.8421, 0.6308], ["Ga", 0.0027, 0.0057, 0.6326], ["Ga", 0.1688, 0.3349, 0.6332], ["Ga", 0.3374, 0.6707, 0.6309], ["Ga", 0.3361, 0.1727, 0.6321], ["Ga", 0.5037, 0.5044, 0.6313], ["Ga", 0.6702, 0.8355, 0.6317], ["Ga", 0.505, 0.006, 0.6318], ["Ga", 0.6698, 0.3368, 0.6309], ["Ga", 0.8378, 0.6714, 0.6325], ["Ga", 0.8327, 0.1686, 0.6292], ["N", 0.1717, 0.6727, 0.6173], ["N", 0.3395, 0.0078, 0.6171], ["N", 0.1684, 0.1695, 0.6175], ["N", 0.3346, 0.502, 0.6181], ["N", 0.504, 0.8379, 0.6178], ["N", 0.5016, 0.3374, 0.6172], ["N", 0.6702, 0.6694, 0.6169], ["N", 0.835, 0.0013, 0.6167], ["N", 0.6674, 0.1705, 0.6162], ["N", 0.8368, 0.5055, 0.617], ["N", 0.0037, 0.8383, 0.6182], ["N", 0.0037, 0.3381, 0.618], ["Ga", 0.1672, 0.6674, 0.5733], ["Ga", 0.3345, 0.0014, 0.5733], ["Ga", 0.1668, 0.1669, 0.5736], ["Ga", 0.3333, 0.4998, 0.5736], ["Ga", 0.5008, 0.8342, 0.5735], ["Ga", 0.5, 0.3336, 0.5734], ["Ga", 0.6673, 0.6669, 0.5733], ["Ga", 0.8337, 0.9996, 0.5731], ["Ga", 0.6663, 0.1671, 0.5727], ["Ga", 0.8339, 0.501, 0.5733], ["Ga", 0.0002, 0.8339, 0.5737], ["Ga", 0.0012, 0.3345, 0.5736], ["N", 0.0, 0.5, 0.5589], ["N", 0.1667, 0.8333, 0.5589], ["N", 0.0, 0.0, 0.5589], ["N", 0.1667, 0.3333, 0.5589], ["N", 0.3333, 0.6667, 0.5589], ["N", 0.3333, 0.1667, 0.5589], ["N", 0.5, 0.5, 0.5589], ["N", 0.6667, 0.8333, 0.5589], ["N", 0.5, 0.0, 0.5589], ["N", 0.6667, 0.3333, 0.5589], ["N", 0.8333, 0.6667, 0.5589], ["N", 0.8333, 0.1667, 0.5589], ["Ga", 0.0, 0.5, 0.5148], ["Ga", 0.1667, 0.8333, 0.5148], ["Ga", 0.0, 0.0, 0.5148], ["Ga", 0.1667, 0.3333, 0.5148], ["Ga", 0.3333, 0.6667, 0.5148], ["Ga", 0.3333, 0.1667, 0.5148], ["Ga", 0.5, 0.5, 0.5148], ["Ga", 0.6667, 0.8333, 0.5148], ["Ga", 0.5, 0.0, 0.5148], ["Ga", 0.6667, 0.3333, 0.5148], ["Ga", 0.8333, 0.6667, 0.5148], ["Ga", 0.8333, 0.1667, 0.5148], ["N", 0.1667, 0.6667, 0.5004], ["N", 0.3333, 1.0, 0.5004], ["N", 0.1667, 0.1667, 0.5004], ["N", 0.3333, 0.5, 0.5004], ["N", 0.5, 0.8333, 0.5004], ["N", 0.5, 0.3333, 0.5004], ["N", 0.6667, 0.6667, 0.5004], ["N", 0.8333, 1.0, 0.5004], ["N", 0.6667, 0.1667, 0.5004], ["N", 0.8333, 0.5, 0.5004], ["N", 0.0, 0.8333, 0.5004], ["N", 1.0, 0.3333, 0.5004], ["Ga", 0.1667, 0.6667, 0.4563], ["Ga", 0.3333, 1.0, 0.4563], ["Ga", 0.1667, 0.1667, 0.4563], ["Ga", 0.3333, 0.5, 0.4563], ["Ga", 0.5, 0.8333, 0.4563], ["Ga", 0.5, 0.3333, 0.4563], ["Ga", 0.6667, 0.6667, 0.4563], ["Ga", 0.8333, 1.0, 0.4563], ["Ga", 0.6667, 0.1667, 0.4563], ["Ga", 0.8333, 0.5, 0.4563], ["Ga", 0.0, 0.8333, 0.4563], ["Ga", 1.0, 0.3333, 0.4563], ["N", 0.0, 0.5, 0.4419], ["N", 0.1667, 0.8333, 0.4419], ["N", 0.0, 0.0, 0.4419], ["N", 0.1667, 0.3333, 0.4419], ["N", 0.3333, 0.6667, 0.4419], ["N", 0.3333, 0.1667, 0.4419], ["N", 0.5, 0.5, 0.4419], ["N", 0.6667, 0.8333, 0.4419], ["N", 0.5, 0.0, 0.4419], ["N", 0.6667, 0.3333, 0.4419], ["N", 0.8333, 0.6667, 0.4419], ["N", 0.8333, 0.1667, 0.4419], ["Ga", 0.0, 0.5, 0.3978], ["Ga", 0.1667, 0.8333, 0.3978], ["Ga", 0.0, 0.0, 0.3978], ["Ga", 0.1667, 0.3333, 0.3978], ["Ga", 0.3333, 0.6667, 0.3978], ["Ga", 0.3333, 0.1667, 0.3978], ["Ga", 0.5, 0.5, 0.3978], ["Ga", 0.6667, 0.8333, 0.3978], ["Ga", 0.5, 0.0, 0.3978], ["Ga", 0.6667, 0.3333, 0.3978], ["Ga", 0.8333, 0.6667, 0.3978], ["Ga", 0.8333, 0.1667, 0.3978], ["N", 0.1667, 0.6667, 0.3834], ["N", 0.3333, 1.0, 0.3834], ["N", 0.1667, 0.1667, 0.3834], ["N", 0.3333, 0.5, 0.3834], ["N", 0.5, 0.8333, 0.3834], ["N", 0.5, 0.3333, 0.3834], ["N", 0.6667, 0.6667, 0.3834], ["N", 0.8333, 1.0, 0.3834], ["N", 0.6667, 0.1667, 0.3834], ["N", 0.8333, 0.5, 0.3834], ["N", 0.0, 0.8333, 0.3834], ["N", 1.0, 0.3333, 0.3834], ["H", 0.3333, 1.0, 0.3605], ["H", 0.1667, 0.1667, 0.3605], ["H", 0.3333, 0.5, 0.3605], ["H", 0.5, 0.8333, 0.3605], ["H", 0.6667, 0.6667, 0.3605], ["H", 0.6667, 0.1667, 0.3605], ["H", 0.8333, 0.5, 0.3605], ["H", 0.0, 0.8333, 0.3605], ["H", 1.0, 0.3333, 0.3605], ["Ga", 0.9947, 0.4955, 0.0], ["Ga", 0.1616, 0.8282, 0.0015], ["Ga", 0.9946, 0.9947, 0.0014], ["Ga", 0.1606, 0.326, 0.0002], ["Ga", 0.3256, 0.658, 0.9988], ["Ga", 0.3291, 0.1599, 0.0013], ["Ga", 0.493, 0.4914, 0.9994], ["Ga", 0.6607, 0.8285, 0.9992], ["Ga", 0.4929, 0.993, 0.9997], ["Ga", 0.6615, 0.3263, 0.0024], ["Ga", 0.8264, 0.6595, 0.0013], ["Ga", 0.8266, 0.1592, 0.9982], ["N", 0.1626, 0.6611, 0.0146], ["N", 0.3294, 0.9939, 0.0149], ["N", 0.1627, 0.1614, 0.015], ["N", 0.3285, 0.4942, 0.014], ["N", 0.493, 0.8268, 0.0136], ["N", 0.4951, 0.3274, 0.0153], ["N", 0.6592, 0.6613, 0.0135], ["N", 0.8256, 0.9948, 0.0147], ["N", 0.6607, 0.1584, 0.0142], ["N", 0.8287, 0.4935, 0.0153], ["N", 0.9937, 0.8267, 0.015], ["N", 0.9929, 0.3268, 0.0133], ["Ga", 0.1666, 0.6658, 0.0584], ["Ga", 0.3335, 0.9995, 0.0588], ["Ga", 0.1663, 0.1663, 0.0587], ["Ga", 0.333, 0.4996, 0.0581], ["Ga", 0.4992, 0.8325, 0.0579], ["Ga", 0.4995, 0.333, 0.0589], ["Ga", 0.6655, 0.6662, 0.0581], ["Ga", 0.832, 0.9996, 0.0583], ["Ga", 0.6663, 0.1652, 0.0583], ["Ga", 0.8333, 0.4994, 0.0589], ["Ga", 0.9993, 0.8326, 0.0588], ["Ga", 0.9988, 0.3322, 0.0579], ["N", 0.0, 0.5, 0.0729], ["N", 0.1667, 0.8333, 0.0729], ["N", 0.0, 0.0, 0.0729], ["N", 0.1667, 0.3333, 0.0729], ["N", 0.3333, 0.6667, 0.0729], ["N", 0.3333, 0.1667, 0.0729], ["N", 0.5, 0.5, 0.0729], ["N", 0.6667, 0.8333, 0.0729], ["N", 0.5, 0.0, 0.0729], ["N", 0.6667, 0.3333, 0.0729], ["N", 0.8333, 0.6667, 0.0729], ["N", 0.8333, 0.1667, 0.0729], ["Ga", 0.0, 0.5, 0.117], ["Ga", 0.1667, 0.8333, 0.117], ["Ga", 0.0, 0.0, 0.117], ["Ga", 0.1667, 0.3333, 0.117], ["Ga", 0.3333, 0.6667, 0.117], ["Ga", 0.3333, 0.1667, 0.117], ["Ga", 0.5, 0.5, 0.117], ["Ga", 0.6667, 0.8333, 0.117], ["Ga", 0.5, 0.0, 0.117], ["Ga", 0.6667, 0.3333, 0.117], ["Ga", 0.8333, 0.6667, 0.117], ["Ga", 0.8333, 0.1667, 0.117], ["N", 0.1667, 0.6667, 0.1314], ["N", 0.3333, 1.0, 0.1314], ["N", 0.1667, 0.1667, 0.1314], ["N", 0.3333, 0.5, 0.1314], ["N", 0.5, 0.8333, 0.1314], ["N", 0.5, 0.3333, 0.1314], ["N", 0.6667, 0.6667, 0.1314], ["N", 0.8333, 1.0, 0.1314], ["N", 0.6667, 0.1667, 0.1314], ["N", 0.8333, 0.5, 0.1314], ["N", 0.0, 0.8333, 0.1314], ["N", 1.0, 0.3333, 0.1314], ["Ga", 0.1667, 0.6667, 0.1754], ["Ga", 0.3333, 1.0, 0.1754], ["Ga", 0.1667, 0.1667, 0.1754], ["Ga", 0.3333, 0.5, 0.1754], ["Ga", 0.5, 0.8333, 0.1754], ["Ga", 0.5, 0.3333, 0.1754], ["Ga", 0.6667, 0.6667, 0.1754], ["Ga", 0.8333, 1.0, 0.1754], ["Ga", 0.6667, 0.1667, 0.1754], ["Ga", 0.8333, 0.5, 0.1754], ["Ga", 0.0, 0.8333, 0.1754], ["Ga", 1.0, 0.3333, 0.1754], ["N", 0.0, 0.5, 0.1898], ["N", 0.1667, 0.8333, 0.1898], ["N", 0.0, 0.0, 0.1898], ["N", 0.1667, 0.3333, 0.1898], ["N", 0.3333, 0.6667, 0.1898], ["N", 0.3333, 0.1667, 0.1898], ["N", 0.5, 0.5, 0.1898], ["N", 0.6667, 0.8333, 0.1898], ["N", 0.5, 0.0, 0.1898], ["N", 0.6667, 0.3333, 0.1898], ["N", 0.8333, 0.6667, 0.1898], ["N", 0.8333, 0.1667, 0.1898], ["Ga", 0.0, 0.5, 0.2339], ["Ga", 0.1667, 0.8333, 0.2339], ["Ga", 0.0, 0.0, 0.2339], ["Ga", 0.1667, 0.3333, 0.2339], ["Ga", 0.3333, 0.6667, 0.2339], ["Ga", 0.3333, 0.1667, 0.2339], ["Ga", 0.5, 0.5, 0.2339], ["Ga", 0.6667, 0.8333, 0.2339], ["Ga", 0.5, 0.0, 0.2339], ["Ga", 0.6667, 0.3333, 0.2339], ["Ga", 0.8333, 0.6667, 0.2339], ["Ga", 0.8333, 0.1667, 0.2339], ["N", 0.1667, 0.6667, 0.2483], ["N", 0.3333, 1.0, 0.2483], ["N", 0.1667, 0.1667, 0.2483], ["N", 0.3333, 0.5, 0.2483], ["N", 0.5, 0.8333, 0.2483], ["N", 0.5, 0.3333, 0.2483], ["N", 0.6667, 0.6667, 0.2483], ["N", 0.8333, 1.0, 0.2483], ["N", 0.6667, 0.1667, 0.2483], ["N", 0.8333, 0.5, 0.2483], ["N", 0.0, 0.8333, 0.2483], ["N", 1.0, 0.3333, 0.2483], ["H", 0.3333, 1.0, 0.2713], ["H", 0.1667, 0.1667, 0.2713], ["H", 0.3333, 0.5, 0.2713], ["H", 0.5, 0.8333, 0.2713], ["H", 0.6667, 0.6667, 0.2713], ["H", 0.6667, 0.1667, 0.2713], ["H", 0.8333, 0.5, 0.2713], ["H", 0.0, 0.8333, 0.2713], ["H", 1.0, 0.3333, 0.2713], ["O", 0.9819, 0.1092, 0.9022], ["O", 0.8192, 0.016, 0.7176], ["Hf", 0.4966, 0.6689, 0.7019], ["O", 0.0778, 0.5855, 0.9042], ["Hf", 0.9946, 0.6698, 0.9344], ["O", 0.7659, 0.4851, 0.7352], ["O", 0.6564, 0.312, 0.9602], ["Hf", 0.4347, 0.3627, 0.8101], ["O", 0.2789, 0.858, 0.7254], ["O", 0.1522, 0.8973, 0.8475], ["Sc", 0.3903, 0.5295, 0.8752], ["O", 0.3233, 0.473, 0.8083], ["O", 0.261, 0.5961, 0.8588], ["O", 0.9431, 0.8635, 0.7404], ["Hf", 0.7993, 0.936, 0.8104], ["O", 0.9529, 0.6458, 0.7744], ["O", 0.1064, 0.5999, 0.734], ["O", 0.9871, 0.0101, 0.6742], ["O", 0.1645, 0.3242, 0.9585], ["Hf", 0.3381, 0.0091, 0.8197], ["Hf", 0.302, 0.3046, 0.7072], ["O", 0.6883, 0.367, 0.8466], ["O", 0.9361, 0.3192, 0.8977], ["O", 0.3209, 0.1457, 0.9597], ["Hf", 0.7032, 0.2079, 0.8179], ["O", 0.4033, 0.9307, 0.7851], ["Hf", 0.4722, 0.8002, 0.9318], ["O", 0.8154, 0.6256, 0.9601], ["O", 0.3569, 0.6968, 0.7702], ["Hf", 0.1831, 0.6867, 0.6933], ["O", 0.8825, 0.314, 0.8407], ["O", 0.5072, 0.7286, 0.8926], ["O", 0.3551, 0.1831, 0.8413], ["O", 0.109, 0.2756, 0.8418], ["Hf", 0.11, 0.0461, 0.7586], ["O", 0.0046, 0.5122, 0.9583], ["Hf", 0.5129, 0.2683, 0.8715], ["O", 0.4665, 0.1169, 0.9063], ["O", 0.6654, 0.8179, 0.6735], ["Hf", 0.6606, 0.4617, 0.9336], ["O", 0.8289, 0.6825, 0.6747], ["O", 0.3559, 0.4985, 0.7212], ["O", 0.6966, 0.0464, 0.7907], ["Hf", 0.3363, 0.6625, 0.8163], ["O", 0.9696, 0.9888, 0.9613], ["Hf", 0.6479, 0.1537, 0.931], ["O", 0.675, 0.6736, 0.7229], ["O", 0.4938, 0.2066, 0.7948], ["Hf", 0.5461, 0.8779, 0.7671], ["O", 0.5989, 0.4814, 0.7814], ["Sc", 0.0958, 0.4309, 0.9275], ["O", 0.3441, 0.6765, 0.6743], ["Hf", 0.3046, 0.2963, 0.9332], ["O", 0.168, 0.315, 0.6748], ["O", 0.6783, 0.8026, 0.7751], ["O", 0.5516, 0.1317, 0.7288], ["Hf", 0.2045, 0.7633, 0.7659], ["O", 0.3281, 0.6548, 0.957], ["O", 0.5459, 0.7915, 0.8281], ["Hf", 0.8345, 0.973, 0.9325], ["O", 0.2189, 0.109, 0.9071], ["O", 0.1552, 0.8303, 0.9598], ["Hf", 0.0361, 0.9639, 0.8831], ["O", 0.2543, 0.4159, 0.9062], ["O", 0.8012, 0.1414, 0.9562], ["O", 0.0388, 0.3939, 0.7791], ["O", 0.5468, 0.8671, 0.7226], ["O", 0.982, 0.6237, 0.8528], ["Hf", 0.9256, 0.4347, 0.7512], ["Hf", 0.5476, 0.9114, 0.8638], ["O", 0.1678, 0.6869, 0.8089], ["O", 0.6485, 0.8347, 0.9567], ["O", 0.256, 0.2281, 0.7853], ["O", 0.8671, 0.8449, 0.9068], ["O", 0.4881, 0.4546, 0.9582], ["O", 0.6946, 0.3194, 0.9036], ["O", 0.1105, 0.8363, 0.9037], ["Hf", 0.6746, 0.4982, 0.6958], ["O", 0.486, 0.4441, 0.8513], ["Hf", 0.3636, 0.0356, 0.7003], ["O", 0.2764, 0.1082, 0.7305], ["Hf", 0.842, 0.859, 0.7], ["O", 0.7432, 0.0445, 0.8459], ["O", 0.3366, 0.1757, 0.6741], ["Hf", 0.1223, 0.2953, 0.7981], ["O", 0.536, 0.0942, 0.847], ["Sc", 0.9829, 0.1976, 0.699], ["O", 0.0231, 0.5429, 0.6723], ["O", 0.5165, 0.025, 0.6739], ["Hf", 0.6818, 0.0803, 0.7045], ["Hf", 0.1832, 0.7376, 0.8709], ["O", 0.2077, 0.8627, 0.6724], ["O", 0.3586, 0.8515, 0.844], ["Hf", 0.8671, 0.4416, 0.8748], ["Hf", 0.2897, 0.9864, 0.9284], ["O", 0.9767, 0.0798, 0.7883], ["O", 0.5115, 0.5157, 0.6737], ["O", 0.6535, 0.9971, 0.9068], ["O", 0.1653, 0.9229, 0.786], ["O", 0.6785, 0.3567, 0.6715], ["O", 0.8448, 0.7724, 0.8066], ["O", 0.4809, 0.987, 0.956], ["O", 0.3475, 0.8444, 0.9045], ["O", 0.8282, 0.5705, 0.9057], ["Hf", 0.938, 0.1834, 0.8648], ["Hf", 0.5875, 0.3022, 0.7556], ["O", 0.4869, 0.3812, 0.9062], ["O", 0.8603, 0.2726, 0.7229], ["O", 0.8182, 0.1586, 0.67], ["O", 0.9372, 0.9901, 0.8481], ["Sc", 0.0067, 0.7423, 0.8159], ["Hf", 0.7731, 0.6713, 0.7655], ["O", 0.1173, 0.2081, 0.7315], ["O", 0.5021, 0.3588, 0.7218], ["O", 0.7574, 0.3261, 0.7797]]}, "structure_after_r2scan": {"lattice_angstrom": [[9.567, 5.524, 0.0], [-9.567, 5.524, 0.0], [0.0, 0.0, 44.413]], "sites_fractional": [["Ga", 0.0031, 0.507, 0.6318], ["Ga", 0.1744, 0.8438, 0.6308], ["Ga", 0.0035, 0.0071, 0.6326], ["Ga", 0.1697, 0.3364, 0.6332], ["Ga", 0.3384, 0.6726, 0.6311], ["Ga", 0.3373, 0.1745, 0.632], ["Ga", 0.5051, 0.5064, 0.6314], ["Ga", 0.6714, 0.8373, 0.6318], ["Ga", 0.5059, 0.0079, 0.6318], ["Ga", 0.6712, 0.3389, 0.6308], ["Ga", 0.8387, 0.6733, 0.6325], ["Ga", 0.8341, 0.1703, 0.6294], ["N", 0.1732, 0.6747, 0.6171], ["N", 0.3406, 0.0096, 0.6171], ["N", 0.1695, 0.1711, 0.6175], ["N", 0.3358, 0.5039, 0.6182], ["N", 0.5048, 0.8395, 0.6179], ["N", 0.5028, 0.3395, 0.6172], ["N", 0.6715, 0.6714, 0.617], ["N", 0.8361, 0.003, 0.6168], ["N", 0.6689, 0.1723, 0.6162], ["N", 0.8383, 0.5077, 0.617], ["N", 0.0049, 0.84, 0.6182], ["N", 0.0048, 0.3395, 0.618], ["Ga", 0.1675, 0.6676, 0.5733], ["Ga", 0.3347, 0.0017, 0.5734], ["Ga", 0.1669, 0.167, 0.5737], ["Ga", 0.3334, 0.5, 0.5737], ["Ga", 0.501, 0.8345, 0.5736], ["Ga", 0.5001, 0.3339, 0.5734], ["Ga", 0.6675, 0.6672, 0.5734], ["Ga", 0.8337, 0.9998, 0.5732], ["Ga", 0.6665, 0.1673, 0.5729], ["Ga", 0.8341, 0.5014, 0.5734], ["Ga", 0.0002, 0.8341, 0.5738], ["Ga", 0.0013, 0.3346, 0.5737], ["N", 0.0, 0.5, 0.5589], ["N", 0.1667, 0.8333, 0.5589], ["N", 0.0, 0.0, 0.5589], ["N", 0.1667, 0.3333, 0.5589], ["N", 0.3333, 0.6667, 0.5589], ["N", 0.3333, 0.1667, 0.5589], ["N", 0.5, 0.5, 0.5589], ["N", 0.6667, 0.8333, 0.5589], ["N", 0.5, 0.0, 0.5589], ["N", 0.6667, 0.3333, 0.5589], ["N", 0.8333, 0.6667, 0.5589], ["N", 0.8333, 0.1667, 0.5589], ["Ga", 0.0, 0.5, 0.5148], ["Ga", 0.1667, 0.8333, 0.5148], ["Ga", 0.0, 0.0, 0.5148], ["Ga", 0.1667, 0.3333, 0.5148], ["Ga", 0.3333, 0.6667, 0.5148], ["Ga", 0.3333, 0.1667, 0.5148], ["Ga", 0.5, 0.5, 0.5148], ["Ga", 0.6667, 0.8333, 0.5148], ["Ga", 0.5, 0.0, 0.5148], ["Ga", 0.6667, 0.3333, 0.5148], ["Ga", 0.8333, 0.6667, 0.5148], ["Ga", 0.8333, 0.1667, 0.5148], ["N", 0.1667, 0.6667, 0.5004], ["N", 0.3333, 1.0, 0.5004], ["N", 0.1667, 0.1667, 0.5004], ["N", 0.3333, 0.5, 0.5004], ["N", 0.5, 0.8333, 0.5004], ["N", 0.5, 0.3333, 0.5004], ["N", 0.6667, 0.6667, 0.5004], ["N", 0.8333, 1.0, 0.5004], ["N", 0.6667, 0.1667, 0.5004], ["N", 0.8333, 0.5, 0.5004], ["N", 0.0, 0.8333, 0.5004], ["N", 1.0, 0.3333, 0.5004], ["Ga", 0.1667, 0.6667, 0.4563], ["Ga", 0.3333, 1.0, 0.4563], ["Ga", 0.1667, 0.1667, 0.4563], ["Ga", 0.3333, 0.5, 0.4563], ["Ga", 0.5, 0.8333, 0.4563], ["Ga", 0.5, 0.3333, 0.4563], ["Ga", 0.6667, 0.6667, 0.4563], ["Ga", 0.8333, 1.0, 0.4563], ["Ga", 0.6667, 0.1667, 0.4563], ["Ga", 0.8333, 0.5, 0.4563], ["Ga", 0.0, 0.8333, 0.4563], ["Ga", 1.0, 0.3333, 0.4563], ["N", 0.0, 0.5, 0.4419], ["N", 0.1667, 0.8333, 0.4419], ["N", 0.0, 0.0, 0.4419], ["N", 0.1667, 0.3333, 0.4419], ["N", 0.3333, 0.6667, 0.4419], ["N", 0.3333, 0.1667, 0.4419], ["N", 0.5, 0.5, 0.4419], ["N", 0.6667, 0.8333, 0.4419], ["N", 0.5, 0.0, 0.4419], ["N", 0.6667, 0.3333, 0.4419], ["N", 0.8333, 0.6667, 0.4419], ["N", 0.8333, 0.1667, 0.4419], ["Ga", 0.0, 0.5, 0.3978], ["Ga", 0.1667, 0.8333, 0.3978], ["Ga", 0.0, 0.0, 0.3978], ["Ga", 0.1667, 0.3333, 0.3978], ["Ga", 0.3333, 0.6667, 0.3978], ["Ga", 0.3333, 0.1667, 0.3978], ["Ga", 0.5, 0.5, 0.3978], ["Ga", 0.6667, 0.8333, 0.3978], ["Ga", 0.5, 0.0, 0.3978], ["Ga", 0.6667, 0.3333, 0.3978], ["Ga", 0.8333, 0.6667, 0.3978], ["Ga", 0.8333, 0.1667, 0.3978], ["N", 0.1667, 0.6667, 0.3834], ["N", 0.3333, 1.0, 0.3834], ["N", 0.1667, 0.1667, 0.3834], ["N", 0.3333, 0.5, 0.3834], ["N", 0.5, 0.8333, 0.3834], ["N", 0.5, 0.3333, 0.3834], ["N", 0.6667, 0.6667, 0.3834], ["N", 0.8333, 1.0, 0.3834], ["N", 0.6667, 0.1667, 0.3834], ["N", 0.8333, 0.5, 0.3834], ["N", 0.0, 0.8333, 0.3834], ["N", 1.0, 0.3333, 0.3834], ["H", 0.3333, 1.0, 0.3605], ["H", 0.1667, 0.1667, 0.3605], ["H", 0.3333, 0.5, 0.3605], ["H", 0.5, 0.8333, 0.3605], ["H", 0.6667, 0.6667, 0.3605], ["H", 0.6667, 0.1667, 0.3605], ["H", 0.8333, 0.5, 0.3605], ["H", 0.0, 0.8333, 0.3605], ["H", 1.0, 0.3333, 0.3605], ["Ga", 0.9968, 0.4958, 0.9998], ["Ga", 0.1639, 0.8287, 0.0013], ["Ga", 0.9964, 0.9955, 0.0013], ["Ga", 0.1627, 0.3268, 0.0], ["Ga", 0.3281, 0.6588, 0.9988], ["Ga", 0.3308, 0.1606, 0.0011], ["Ga", 0.4952, 0.492, 0.9994], ["Ga", 0.6627, 0.8292, 0.9991], ["Ga", 0.4951, 0.9938, 0.9995], ["Ga", 0.6631, 0.3268, 0.0022], ["Ga", 0.8288, 0.6601, 0.0011], ["Ga", 0.8286, 0.1597, 0.9983], ["N", 0.1645, 0.6616, 0.0145], ["N", 0.3315, 0.9947, 0.0148], ["N", 0.1645, 0.1621, 0.0149], ["N", 0.3305, 0.4947, 0.014], ["N", 0.4953, 0.8278, 0.0135], ["N", 0.497, 0.3278, 0.0153], ["N", 0.6616, 0.662, 0.0135], ["N", 0.8274, 0.9952, 0.0146], ["N", 0.6625, 0.1589, 0.0141], ["N", 0.8305, 0.4938, 0.0152], ["N", 0.9959, 0.8274, 0.0149], ["N", 0.9951, 0.3273, 0.0133], ["Ga", 0.1668, 0.6659, 0.0583], ["Ga", 0.3336, 0.9995, 0.0586], ["Ga", 0.1665, 0.1664, 0.0586], ["Ga", 0.3332, 0.4996, 0.058], ["Ga", 0.4993, 0.8326, 0.0578], ["Ga", 0.4995, 0.333, 0.0588], ["Ga", 0.6657, 0.6663, 0.058], ["Ga", 0.8321, 0.9996, 0.0582], ["Ga", 0.6664, 0.1651, 0.0582], ["Ga", 0.8335, 0.4994, 0.0588], ["Ga", 0.9995, 0.8327, 0.0586], ["Ga", 0.9991, 0.3323, 0.0578], ["N", 0.0, 0.5, 0.0729], ["N", 0.1667, 0.8333, 0.0729], ["N", 0.0, 0.0, 0.0729], ["N", 0.1667, 0.3333, 0.0729], ["N", 0.3333, 0.6667, 0.0729], ["N", 0.3333, 0.1667, 0.0729], ["N", 0.5, 0.5, 0.0729], ["N", 0.6667, 0.8333, 0.0729], ["N", 0.5, 0.0, 0.0729], ["N", 0.6667, 0.3333, 0.0729], ["N", 0.8333, 0.6667, 0.0729], ["N", 0.8333, 0.1667, 0.0729], ["Ga", 0.0, 0.5, 0.117], ["Ga", 0.1667, 0.8333, 0.117], ["Ga", 0.0, 0.0, 0.117], ["Ga", 0.1667, 0.3333, 0.117], ["Ga", 0.3333, 0.6667, 0.117], ["Ga", 0.3333, 0.1667, 0.117], ["Ga", 0.5, 0.5, 0.117], ["Ga", 0.6667, 0.8333, 0.117], ["Ga", 0.5, 0.0, 0.117], ["Ga", 0.6667, 0.3333, 0.117], ["Ga", 0.8333, 0.6667, 0.117], ["Ga", 0.8333, 0.1667, 0.117], ["N", 0.1667, 0.6667, 0.1314], ["N", 0.3333, 1.0, 0.1314], ["N", 0.1667, 0.1667, 0.1314], ["N", 0.3333, 0.5, 0.1314], ["N", 0.5, 0.8333, 0.1314], ["N", 0.5, 0.3333, 0.1314], ["N", 0.6667, 0.6667, 0.1314], ["N", 0.8333, 1.0, 0.1314], ["N", 0.6667, 0.1667, 0.1314], ["N", 0.8333, 0.5, 0.1314], ["N", 0.0, 0.8333, 0.1314], ["N", 1.0, 0.3333, 0.1314], ["Ga", 0.1667, 0.6667, 0.1754], ["Ga", 0.3333, 1.0, 0.1754], ["Ga", 0.1667, 0.1667, 0.1754], ["Ga", 0.3333, 0.5, 0.1754], ["Ga", 0.5, 0.8333, 0.1754], ["Ga", 0.5, 0.3333, 0.1754], ["Ga", 0.6667, 0.6667, 0.1754], ["Ga", 0.8333, 1.0, 0.1754], ["Ga", 0.6667, 0.1667, 0.1754], ["Ga", 0.8333, 0.5, 0.1754], ["Ga", 0.0, 0.8333, 0.1754], ["Ga", 1.0, 0.3333, 0.1754], ["N", 0.0, 0.5, 0.1898], ["N", 0.1667, 0.8333, 0.1898], ["N", 0.0, 0.0, 0.1898], ["N", 0.1667, 0.3333, 0.1898], ["N", 0.3333, 0.6667, 0.1898], ["N", 0.3333, 0.1667, 0.1898], ["N", 0.5, 0.5, 0.1898], ["N", 0.6667, 0.8333, 0.1898], ["N", 0.5, 0.0, 0.1898], ["N", 0.6667, 0.3333, 0.1898], ["N", 0.8333, 0.6667, 0.1898], ["N", 0.8333, 0.1667, 0.1898], ["Ga", 0.0, 0.5, 0.2339], ["Ga", 0.1667, 0.8333, 0.2339], ["Ga", 0.0, 0.0, 0.2339], ["Ga", 0.1667, 0.3333, 0.2339], ["Ga", 0.3333, 0.6667, 0.2339], ["Ga", 0.3333, 0.1667, 0.2339], ["Ga", 0.5, 0.5, 0.2339], ["Ga", 0.6667, 0.8333, 0.2339], ["Ga", 0.5, 0.0, 0.2339], ["Ga", 0.6667, 0.3333, 0.2339], ["Ga", 0.8333, 0.6667, 0.2339], ["Ga", 0.8333, 0.1667, 0.2339], ["N", 0.1667, 0.6667, 0.2483], ["N", 0.3333, 1.0, 0.2483], ["N", 0.1667, 0.1667, 0.2483], ["N", 0.3333, 0.5, 0.2483], ["N", 0.5, 0.8333, 0.2483], ["N", 0.5, 0.3333, 0.2483], ["N", 0.6667, 0.6667, 0.2483], ["N", 0.8333, 1.0, 0.2483], ["N", 0.6667, 0.1667, 0.2483], ["N", 0.8333, 0.5, 0.2483], ["N", 0.0, 0.8333, 0.2483], ["N", 1.0, 0.3333, 0.2483], ["H", 0.3333, 1.0, 0.2713], ["H", 0.1667, 0.1667, 0.2713], ["H", 0.3333, 0.5, 0.2713], ["H", 0.5, 0.8333, 0.2713], ["H", 0.6667, 0.6667, 0.2713], ["H", 0.6667, 0.1667, 0.2713], ["H", 0.8333, 0.5, 0.2713], ["H", 0.0, 0.8333, 0.2713], ["H", 1.0, 0.3333, 0.2713], ["O", 0.9871, 0.1126, 0.9024], ["O", 0.8202, 0.0202, 0.7176], ["Hf", 0.4976, 0.6725, 0.7021], ["O", 0.0803, 0.5848, 0.9041], ["Hf", 0.9983, 0.6699, 0.9342], ["O", 0.7661, 0.4871, 0.7352], ["O", 0.659, 0.3126, 0.9601], ["Hf", 0.4354, 0.3647, 0.8103], ["O", 0.2794, 0.8612, 0.7253], ["O", 0.1521, 0.8982, 0.8475], ["Sc", 0.3885, 0.5313, 0.8746], ["O", 0.3228, 0.4743, 0.8088], ["O", 0.2583, 0.5964, 0.8585], ["O", 0.9456, 0.8675, 0.7402], ["Hf", 0.8022, 0.939, 0.8104], ["O", 0.951, 0.6477, 0.7746], ["O", 0.1058, 0.6036, 0.7342], ["O", 0.9863, 0.011, 0.674], ["O", 0.1671, 0.3254, 0.9585], ["Hf", 0.3377, 0.0096, 0.8198], ["Hf", 0.3031, 0.3079, 0.7073], ["O", 0.6878, 0.3686, 0.8466], ["O", 0.9318, 0.3166, 0.8979], ["O", 0.3237, 0.1474, 0.9596], ["Hf", 0.7014, 0.2097, 0.8176], ["O", 0.404, 0.9341, 0.7851], ["Hf", 0.4753, 0.803, 0.9319], ["O", 0.8197, 0.627, 0.96], ["O", 0.3574, 0.7005, 0.7701], ["Hf", 0.1837, 0.6888, 0.6936], ["O", 0.8798, 0.3111, 0.8407], ["O", 0.5063, 0.7297, 0.8924], ["O", 0.356, 0.184, 0.8411], ["O", 0.1065, 0.2757, 0.842], ["Hf", 0.1115, 0.0497, 0.7587], ["O", 0.0064, 0.5107, 0.9582], ["Hf", 0.5129, 0.2679, 0.8717], ["O", 0.4703, 0.1163, 0.9065], ["O", 0.6658, 0.8227, 0.6735], ["Hf", 0.6636, 0.463, 0.9335], ["O", 0.8288, 0.6857, 0.6746], ["O", 0.3565, 0.5019, 0.7213], ["O", 0.6972, 0.0491, 0.791], ["Hf", 0.3341, 0.6637, 0.816], ["O", 0.9738, 0.9901, 0.9612], ["Hf", 0.6532, 0.1567, 0.9307], ["O", 0.6758, 0.6769, 0.7228], ["O", 0.4949, 0.2086, 0.7948], ["Hf", 0.5474, 0.8807, 0.7675], ["O", 0.5988, 0.4837, 0.7813], ["Sc", 0.0948, 0.4275, 0.9274], ["O", 0.3453, 0.6799, 0.6744], ["Hf", 0.3079, 0.2984, 0.933], ["O", 0.1686, 0.3177, 0.6749], ["O", 0.6807, 0.8069, 0.7748], ["O", 0.5529, 0.136, 0.7285], ["Hf", 0.2052, 0.7677, 0.7657], ["O", 0.3333, 0.6573, 0.9571], ["O", 0.542, 0.79, 0.8279], ["Hf", 0.8389, 0.9756, 0.9325], ["O", 0.225, 0.1116, 0.9064], ["O", 0.1596, 0.8296, 0.9597], ["Hf", 0.0401, 0.9669, 0.8829], ["O", 0.2555, 0.4163, 0.906], ["O", 0.8059, 0.1436, 0.9563], ["O", 0.042, 0.3989, 0.7795], ["O", 0.5466, 0.8695, 0.7228], ["O", 0.9833, 0.6229, 0.8525], ["Hf", 0.9269, 0.4379, 0.7517], ["Hf", 0.5474, 0.9112, 0.8638], ["O", 0.1686, 0.6929, 0.8088], ["O", 0.6521, 0.8365, 0.9566], ["O", 0.2566, 0.2308, 0.7854], ["O", 0.8704, 0.8481, 0.9064], ["O", 0.4914, 0.4564, 0.9584], ["O", 0.6951, 0.3211, 0.9033], ["O", 0.1121, 0.8376, 0.9038], ["Hf", 0.6751, 0.5017, 0.6959], ["O", 0.4851, 0.444, 0.8516], ["Hf", 0.364, 0.0386, 0.7004], ["O", 0.2775, 0.1114, 0.7306], ["Hf", 0.8431, 0.8632, 0.7003], ["O", 0.7425, 0.0412, 0.846], ["O", 0.3376, 0.1784, 0.6739], ["Hf", 0.123, 0.2979, 0.7986], ["O", 0.536, 0.0944, 0.8469], ["Sc", 0.9834, 0.2036, 0.6996], ["O", 0.0275, 0.5445, 0.672], ["O", 0.5166, 0.0277, 0.6738], ["Hf", 0.6825, 0.0839, 0.7044], ["Hf", 0.1836, 0.7375, 0.8709], ["O", 0.2083, 0.8638, 0.6723], ["O", 0.3587, 0.8524, 0.8441], ["Hf", 0.867, 0.4414, 0.8745], ["Hf", 0.2923, 0.9875, 0.9283], ["O", 0.9774, 0.0835, 0.7883], ["O", 0.5122, 0.5194, 0.6737], ["O", 0.6572, 0.9983, 0.9068], ["O", 0.1651, 0.9259, 0.7861], ["O", 0.6779, 0.3611, 0.6713], ["O", 0.8443, 0.7742, 0.8066], ["O", 0.4854, 0.989, 0.956], ["O", 0.3486, 0.8452, 0.9046], ["O", 0.8319, 0.5714, 0.9056], ["Hf", 0.9359, 0.1816, 0.865], ["Hf", 0.5878, 0.3049, 0.7557], ["O", 0.4889, 0.3808, 0.9064], ["O", 0.8623, 0.2774, 0.723], ["O", 0.8195, 0.1625, 0.6701], ["O", 0.9395, 0.9918, 0.848], ["Sc", 0.0059, 0.7441, 0.816], ["Hf", 0.772, 0.6731, 0.7656], ["O", 0.1179, 0.2109, 0.7316], ["O", 0.5026, 0.3612, 0.7216], ["O", 0.7575, 0.3269, 0.7796]]}, "definitions": "The barrier for holes is the channel's valence edge less the insulator's, and that for electrons is the insulator's conduction edge less the channel's. By our own rule, the glass's valence edge passes over one filled level for every 20 anions, which in oxides usually puts it 0.2 to 0.7 eV under the highest, and with nitrogen can put it further. Its conduction edge passes over up to as many empty levels that are spread over fewer than ten atoms.", "run_times": ["r²SCAN and HSE06 on the channel's crystal (4 atoms): 11 s on 16 vCPUs (Intel Xeon).", "melt, quench and vibrations of the glass with PET-MAD, 6 runs (106 atoms): 2,211 to 2,326 s each on 4 vCPUs (AMD EPYC).", "r²SCAN relaxation of the glass in the DFT code, 6 runs (106 atoms): 157 to 809 s each on 16 vCPUs (AMD EPYC, Intel Xeon).", "levels of the glass in the DFT code, once with HSE06 and twice with dielectric-dependent PBE0, 6 runs (106 atoms): 526 to 819 s each on 16 vCPUs (AMD EPYC, Intel Xeon).", "melt and quench of the insulator on the channel with PET-MAD, 10 runs (283 atoms): 843 to 2,110 s each on 16 vCPUs (AMD EPYC, Intel Xeon).", "r²SCAN relaxation of the stack in the DFT code, 10 runs (373 atoms): 414 to 1,133 s each on 16 vCPUs (AMD EPYC, Intel Xeon)."]}